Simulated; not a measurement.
{"formula": "Nb2Ni3Ga", "space_group": "P6_3/mmc", "property": "Bader charges", "method": {"name": "r²SCAN, with Bader's analysis of the density", "program": "our DFT code", "known_error": "In our tests on over 100 crystals, our DFT code's and VASP's mean charges of an element differed by 0.01 e in the median, and by about 0.3 e at most, in perchlorates, where our DFT code's match a calculation with all the electrons."}, "notes": ["A Bader charge is not an oxidation state: in a salt it's usually smaller, and in an alloy it also counts how the atoms share the space.", "Our own script averages the atoms' charges, and gives any maximum of the density on a bond between two like atoms of a non-metal or metalloid to those atoms.", "Electrons between the atoms, as in an electride, count as an atom's unless the density has a maximum there.", "The remaining notes are on the crystal's structure and ground state.", "r²SCAN can give a metal moments that are too large, or that the real one lacks, and can choose the wrong order."], "structure": {"cell": {"a": 4.881, "c": 7.752}, "sites": [["Nb", "4f", "1/3", "2/3", 0.0645], ["Ni", "6h", 0.8291, 0.6582, 0.25], ["Ga", "2a", 0, 0, 0]], "relaxed_in": "r²SCAN", "starting_structure": "a calculated one from the Materials Project"}, "values": {"mean_charges_e": {"Nb": 0.93, "Ni": -0.57, "Ga": -0.16}, "mean_basin_volumes_Å3": {"Nb": 14.6, "Ni": 12.6, "Ga": 12.9}}, "ground_state": {"method": "r²SCAN", "program": "our DFT code", "energy_above_hull_meV_per_atom": 23, "magnetic_order": "ferromagnetic"}, "run_times": {"this_property": ["Our DFT code, r²SCAN single point with Bader charges (12 atoms, 700 k-points, spin-polarised): 31 s on 16 vCPUs (AMD EPYC)."]}}